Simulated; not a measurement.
{"material": "amorphous Al₂O₃ on GaP", "family": "amorphous insulators on silicon, germanium and other cubic channels", "design": {"channel": "GaP", "host": "Al", "guest": null, "share": 0.5, "nitrogen": 0}, "what": "one periodic stack of amorphous Al₂O₃ and GaP(001), with two interfaces", "formula": "Al58Ga48O99P40", "method": "A stack is periodic, with two abrupt interfaces on GaP(001), and has no native oxide, interlayer, hydrogen or fixed charge. Both of the channel's faces end in Ga. The insulator has just enough extra anions to take the electrons of the faces' cut bonds. The insulator was melted and quenched between the faces by the learned potential PET-MAD, with every mass set to 25 u, under restraints that keep the channel whole, its back bonds free of anions, the anions apart and the film unpolarised. Then r²SCAN relaxed it for up to about eight steps at one k-point, with the channel's inner planes held, and lined up the two sides by the potentials at their atoms. The insulator's edges are medians over 6 cells of the glass alone, which PET-MAD quenched and r²SCAN relaxed. They are from PBE0 with 1/ε∞ of exact exchange, in one snapshot of PET-MAD's zero-point and 300 K vibrations. The channel's edges are HSE06's at r²SCAN's lattice, with the valence edge raised as spin–orbit coupling raises r²SCAN's. The code is our DFT code, but for the channel's lattice and spin–orbit shift and the glass's ε∞, which are VASP's.", "check_against_measurements": {"summary": "This method failed its check, against internal photoemission from one group on 12 channels and photoemission from seven groups on silicon. Between channels, a change in the insulator's conduction edge over the channel's valence edge was 0.68 eV off (root mean square), where 0.5 was allowed and predicting no change gives 0.70. A change of insulator was 0.69 eV off for electrons, against 0.64, and 0.87 for holes, against 0.92. Without silica, both were about twice as far off as predicting no change. Against internal photoemission, the conduction edges of insulators other than silica lay 0.5 eV too low on silicon, on average, and 0.5 eV too high on germanium. Barriers for holes were 0.7 eV too high on average, and Al₂O₃'s and HfO₂'s on silicon 0.9 to 2.3 eV too high. Nine of the alloy channels weren't compared, SiGe among them. The channel's gap, which the barrier for electrons subtracts, is unchecked, as are the density, the permittivity and the bonds.", "properties": {}}, "caveats": ["The potential feels no long-range field, and it sets where the ions near the interface end up, and so the interface's dipole. Melting eight pairs again in r²SCAN moved their mean barriers by up to 0.7 eV, and the standard errors leave that out.", "A stack has a gap if r²SCAN gives it over 0.3 eV at its one k-point. The others are averaged in, and the mean is unsound if they are the majority.", "By our own rule, a cell is partly crystallised if its cations' strongest Bragg peak is over half a perfect crystal's. Glassy ones have 0.15 to 0.4 of it, and some lie between.", "The hybrid's gaps of these glasses can miss those of real films by about 2 eV either way. Silica's is 9.9 eV against a measured 8.9 (Afanas'ev and Stesmans, 2000)."], "against_photoemission": "In this design's mean, the insulator's conduction edge over the channel's valence edge is within 0.1 eV of one group's measured value, and the barrier for holes is 1.12 eV above what follows from that group's gap of the insulator.", "this_stack": {"electron_barrier_ev": 2.243, "hole_barrier_ev": 2.77, "r2scan_gap_at_one_k_point_ev": 2.174}, "mean_of_all_stacks": {"electron_barrier_ev": 1.898, "hole_barrier_ev": 3.115, "percent_with_a_gap": 100.0}, "partly_crystallised": false, "strongest_bragg_peak_of_the_cations": 0.161, "mean_atom_of_the_channel_faces": {"bonds_to_insulator_anions": 2.0, "bonds_to_insulator_cations": 0.438, "bonds_along_the_face": 0.0, "share_with_under_four_bonds": 0.0}, "largest_force_left_ev_angstrom": 0.114, "quench_ps": 13.8, "structure_from_learned_potential": {"lattice_angstrom": [[10.9, 0.0, 0.0], [0.0, 10.9, 0.0], [0.0, 0.0, 31.797]], "sites_fractional": [["Ga", 0.0009, 0.0124, 0.4245], ["Ga", 0.2252, 0.2189, 0.439], ["Ga", 0.012, 0.4873, 0.4147], ["Ga", 0.2828, 0.7879, 0.432], ["Ga", 0.5132, 0.9982, 0.4268], ["Ga", 0.7642, 0.2726, 0.4321], ["Ga", 0.5022, 0.5117, 0.4409], ["Ga", 0.8058, 0.7749, 0.4335], ["P", 0.1481, 0.3595, 0.3841], ["P", 0.3774, 0.1291, 0.3906], ["P", 0.1364, 0.8856, 0.3869], ["P", 0.3879, 0.637, 0.39], ["P", 0.6193, 0.3816, 0.3913], ["P", 0.8712, 0.1351, 0.385], ["P", 0.6457, 0.8717, 0.3894], ["P", 0.8866, 0.6333, 0.385], ["Ga", 0.0032, 0.2505, 0.3423], ["Ga", 0.2569, 0.0068, 0.3432], ["Ga", 0.0108, 0.7593, 0.3427], ["Ga", 0.264, 0.5084, 0.3448], ["Ga", 0.5023, 0.2563, 0.3457], ["Ga", 0.7538, 0.0037, 0.3432], ["Ga", 0.5084, 0.7529, 0.3446], ["Ga", 0.7465, 0.5015, 0.3453], ["P", 0.125, 0.125, 0.2999], ["P", 0.375, 0.375, 0.2999], ["P", 0.125, 0.625, 0.2999], ["P", 0.375, 0.875, 0.2999], ["P", 0.625, 0.125, 0.2999], ["P", 0.875, 0.375, 0.2999], ["P", 0.625, 0.625, 0.2999], ["P", 0.875, 0.875, 0.2999], ["Ga", 0.0, 0.0, 0.2571], ["Ga", 0.25, 0.25, 0.2571], ["Ga", 0.0, 0.5, 0.2571], ["Ga", 0.25, 0.75, 0.2571], ["Ga", 0.5, 0.0, 0.2571], ["Ga", 0.75, 0.25, 0.2571], ["Ga", 0.5, 0.5, 0.2571], ["Ga", 0.75, 0.75, 0.2571], ["P", 0.125, 0.375, 0.2142], ["P", 0.375, 0.125, 0.2142], ["P", 0.125, 0.875, 0.2142], ["P", 0.375, 0.625, 0.2142], ["P", 0.625, 0.375, 0.2142], ["P", 0.875, 0.125, 0.2142], ["P", 0.625, 0.875, 0.2142], ["P", 0.875, 0.625, 0.2142], ["Ga", 0.0, 0.25, 0.1714], ["Ga", 0.25, 0.0, 0.1714], ["Ga", 0.0, 0.75, 0.1714], ["Ga", 0.25, 0.5, 0.1714], ["Ga", 0.5, 0.25, 0.1714], ["Ga", 0.75, 0.0, 0.1714], ["Ga", 0.5, 0.75, 0.1714], ["Ga", 0.75, 0.5, 0.1714], ["P", 0.125, 0.125, 0.1285], ["P", 0.375, 0.375, 0.1285], ["P", 0.125, 0.625, 0.1285], ["P", 0.375, 0.875, 0.1285], ["P", 0.625, 0.125, 0.1285], ["P", 0.875, 0.375, 0.1285], ["P", 0.625, 0.625, 0.1285], ["P", 0.875, 0.875, 0.1285], ["Ga", 0.0011, 0.001, 0.0842], ["Ga", 0.2492, 0.2486, 0.0849], ["Ga", 0.0011, 0.4997, 0.0868], ["Ga", 0.2506, 0.7499, 0.0866], ["Ga", 0.504, 0.9971, 0.0857], ["Ga", 0.7516, 0.2438, 0.0854], ["Ga", 0.4942, 0.5049, 0.0878], ["Ga", 0.7493, 0.75, 0.0861], ["P", 0.1236, 0.3787, 0.0413], ["P", 0.3689, 0.1116, 0.0431], ["P", 0.1276, 0.8709, 0.0435], ["P", 0.3683, 0.6229, 0.0423], ["P", 0.614, 0.3723, 0.0496], ["P", 0.8776, 0.1217, 0.0381], ["P", 0.634, 0.877, 0.0402], ["P", 0.8756, 0.6244, 0.0447], ["Ga", 0.9855, 0.2728, 0.9979], ["Ga", 0.2569, 0.9746, 0.9968], ["Ga", 0.9997, 0.7463, 0.0016], ["Ga", 0.2216, 0.5225, 0.9973], ["Ga", 0.4884, 0.249, 0.0063], ["Ga", 0.7838, 0.9713, 0.9939], ["Ga", 0.4866, 0.7628, 0.0053], ["Ga", 0.7597, 0.4803, 0.0107], ["O", 0.867, 0.5022, 0.523], ["O", 0.6589, 0.1535, 0.5629], ["Al", 0.2297, 0.5643, 0.4866], ["O", 0.134, 0.7579, 0.8081], ["O", 0.2563, 0.4872, 0.9429], ["Al", 0.3104, 0.0816, 0.847], ["Al", 0.8918, 0.3888, 0.5658], ["Al", 0.86, 0.5567, 0.7714], ["O", 0.981, 0.4053, 0.8815], ["O", 0.108, 0.2917, 0.8227], ["Al", 0.6877, 0.2066, 0.8705], ["Al", 0.9071, 0.6799, 0.7019], ["Al", 0.9608, 0.416, 0.4905], ["Al", 0.0173, 0.827, 0.7764], ["Al", 0.8887, 0.8208, 0.6183], ["O", 0.9768, 0.2958, 0.5277], ["O", 0.8055, 0.5465, 0.7171], ["Al", 0.4585, 0.8433, 0.8342], ["O", 0.5926, 0.7666, 0.816], ["O", 0.4071, 0.4775, 0.6056], ["Al", 0.9013, 0.0605, 0.8313], ["O", 0.3802, 0.1667, 0.722], ["Al", 0.0071, 0.2854, 0.7788], ["O", 0.5902, 0.3421, 0.8946], ["Al", 0.4031, 0.5191, 0.7268], ["O", 0.5675, 0.1084, 0.8918], ["Al", 0.7428, 0.5648, 0.6035], ["Al", 0.2359, 0.6363, 0.7931], ["O", 0.5138, 0.2587, 0.6132], ["O", 0.095, 0.618, 0.8732], ["Al", 0.5057, 0.6394, 0.7974], ["O", 0.3125, 0.176, 0.8017], ["O", 0.5459, 0.4177, 0.7119], ["O", 0.8841, 0.0531, 0.5151], ["Al", 0.6492, 0.813, 0.5612], ["O", 0.6729, 0.0781, 0.6562], ["Al", 0.4572, 0.9481, 0.5059], ["Al", 0.0936, 0.9302, 0.5792], ["Al", 0.7141, 0.7018, 0.8458], ["O", 0.7478, 0.0633, 0.8502], ["O", 0.7604, 0.8284, 0.8754], ["Al", 0.2319, 0.2078, 0.9375], ["O", 0.5724, 0.0374, 0.481], ["Al", 0.0276, 0.5631, 0.6289], ["O", 0.0137, 0.9339, 0.6286], ["O", 0.3743, 0.0309, 0.5427], ["Al", 0.4333, 0.795, 0.7149], ["Al", 0.6573, 0.9652, 0.8887], ["Al", 0.7031, 0.4298, 0.692], ["O", 0.2845, 0.7957, 0.6874], ["Al", 0.4174, 0.0777, 0.7695], ["O", 0.5108, 0.367, 0.5295], ["Al", 0.7129, 0.0869, 0.5128], ["O", 0.9235, 0.8791, 0.9765], ["Al", 0.6336, 0.4512, 0.8485], ["O", 0.4278, 0.9931, 0.8202], ["O", 0.2234, 0.7171, 0.4779], ["O", 0.275, 0.2445, 0.4938], ["O", 0.235, 0.8631, 0.5846], ["O", 0.7202, 0.9193, 0.5292], ["O", 0.5214, 0.7007, 0.9512], ["O", 0.1691, 0.0583, 0.6879], ["Al", 0.3928, 0.8703, 0.586], ["O", 0.6279, 0.5683, 0.4716], ["O", 0.0465, 0.6139, 0.6829], ["O", 0.4974, 0.8338, 0.5426], ["O", 0.505, 0.9667, 0.615], ["O", 0.9038, 0.0958, 0.6943], ["O", 0.5634, 0.1749, 0.7698], ["O", 0.6525, 0.5886, 0.8815], ["Al", 0.4813, 0.2257, 0.9175], ["Al", 0.4081, 0.7964, 0.9252], ["O", 0.9886, 0.4296, 0.6048], ["Al", 0.9641, 0.2618, 0.9002], ["Al", 0.7089, 0.3331, 0.944], ["O", 0.3755, 0.5794, 0.6769], ["O", 0.8123, 0.7304, 0.4897], ["Al", 0.4848, 0.5878, 0.6369], ["O", 0.0179, 0.8538, 0.9003], ["Al", 0.2176, 0.6434, 0.6825], ["O", 0.7969, 0.6986, 0.9466], ["O", 0.0833, 0.127, 0.4606], ["O", 0.2481, 0.6044, 0.7393], ["O", 0.0871, 0.4972, 0.471], ["O", 0.9137, 0.8975, 0.4551], ["O", 0.1371, 0.2734, 0.7435], ["Al", 0.7834, 0.1898, 0.6816], ["O", 0.37, 0.2592, 0.9615], ["O", 0.4188, 0.7074, 0.6046], ["O", 0.1863, 0.0473, 0.948], ["O", 0.8842, 0.6479, 0.6184], ["O", 0.2072, 0.9613, 0.8641], ["O", 0.7439, 0.9627, 0.9374], ["O", 0.3648, 0.3859, 0.7571], ["Al", 0.3557, 0.3776, 0.5216], ["O", 0.1827, 0.6106, 0.6234], ["O", 0.1195, 0.0758, 0.549], ["O", 0.0768, 0.8899, 0.7293], ["O", 0.8831, 0.8239, 0.6778], ["Al", 0.2287, 0.9285, 0.7126], ["O", 0.0714, 0.2536, 0.9455], ["O", 0.3564, 0.4679, 0.4697], ["O", 0.702, 0.3116, 0.827], ["O", 0.1073, 0.6444, 0.9727], ["O", 0.7343, 0.4117, 0.579], ["Al", 0.2674, 0.1468, 0.5407], ["O", 0.2647, 0.5225, 0.5391], ["Al", 0.0126, 0.142, 0.5127], ["O", 0.8027, 0.2472, 0.909], ["O", 0.3258, 0.1837, 0.8911], ["O", 0.737, 0.2244, 0.4844], ["Al", 0.0938, 0.9978, 0.9021], ["O", 0.9527, 0.9281, 0.8104], ["O", 0.3783, 0.8719, 0.9746], ["Al", 0.3628, 0.3245, 0.6171], ["Al", 0.1366, 0.7819, 0.8649], ["Al", 0.8732, 0.8827, 0.5123], ["Al", 0.1742, 0.6084, 0.921], ["O", 0.3695, 0.9314, 0.7432], ["Al", 0.0669, 0.4554, 0.8394], ["Al", 0.7227, 0.2273, 0.7796], ["O", 0.3942, 0.9006, 0.4565], ["Al", 0.856, 0.8323, 0.9237], ["Al", 0.6617, 0.6261, 0.9347], ["O", 0.9638, 0.4444, 0.7886], ["O", 0.8845, 0.181, 0.7923], ["Al", 0.2291, 0.2064, 0.7005], ["Al", 0.606, 0.313, 0.5671], ["O", 0.7624, 0.5811, 0.8135], ["O", 0.2979, 0.2813, 0.5686], ["O", 0.5986, 0.2251, 0.9637], ["O", 0.723, 0.8474, 0.6116], ["O", 0.5193, 0.4942, 0.815], ["O", 0.8438, 0.355, 0.9819], ["Al", 0.2409, 0.3262, 0.789], ["O", 0.6411, 0.5565, 0.6463], ["O", 0.2118, 0.4878, 0.8136], ["O", 0.4806, 0.6588, 0.7443], ["O", 0.8961, 0.3839, 0.442], ["O", 0.368, 0.7135, 0.8179], ["Al", 0.3026, 0.5941, 0.5871], ["O", 0.7471, 0.2854, 0.7297], ["O", 0.6881, 0.6534, 0.5596], ["O", 0.5027, 0.8687, 0.8876], ["O", 0.275, 0.303, 0.6608], ["Al", 0.5799, 0.1132, 0.6106], ["Al", 0.7381, 0.5976, 0.5085], ["Al", 0.6293, 0.9177, 0.6512], ["O", 0.9589, 0.8457, 0.5598], ["Al", 0.4819, 0.2872, 0.737], ["O", 0.9291, 0.7013, 0.7578], ["O", 0.9935, 0.1091, 0.8789], ["O", 0.7635, 0.3274, 0.6549], ["Al", 0.9961, 0.9719, 0.6839], ["O", 0.6665, 0.4854, 0.9614], ["O", 0.2651, 0.7443, 0.9055], ["O", 0.5636, 0.8297, 0.6883]]}, "structure_after_r2scan": {"lattice_angstrom": [[10.9, 0.0, 0.0], [0.0, 10.9, 0.0], [0.0, 0.0, 31.797]], "sites_fractional": [["Ga", 0.9943, 0.0104, 0.4235], ["Ga", 0.216, 0.2191, 0.4371], ["Ga", 0.0057, 0.4858, 0.413], ["Ga", 0.2768, 0.7855, 0.4298], ["Ga", 0.506, 0.9968, 0.425], ["Ga", 0.7566, 0.2707, 0.4301], ["Ga", 0.4928, 0.5088, 0.4397], ["Ga", 0.7987, 0.7721, 0.432], ["P", 0.1435, 0.3594, 0.3827], ["P", 0.3719, 0.1291, 0.3896], ["P", 0.1317, 0.8853, 0.3859], ["P", 0.3839, 0.6357, 0.3886], ["P", 0.6129, 0.3812, 0.3902], ["P", 0.8666, 0.1338, 0.3838], ["P", 0.6411, 0.8709, 0.3883], ["P", 0.882, 0.6322, 0.3836], ["Ga", 0.0002, 0.2486, 0.3417], ["Ga", 0.2548, 0.0052, 0.3428], ["Ga", 0.0084, 0.7577, 0.3424], ["Ga", 0.2618, 0.5071, 0.3443], ["Ga", 0.4993, 0.254, 0.345], ["Ga", 0.7509, 0.0012, 0.3425], ["Ga", 0.5065, 0.752, 0.344], ["Ga", 0.7437, 0.4992, 0.3451], ["P", 0.125, 0.125, 0.2999], ["P", 0.375, 0.375, 0.2999], ["P", 0.125, 0.625, 0.2999], ["P", 0.375, 0.875, 0.2999], ["P", 0.625, 0.125, 0.2999], ["P", 0.875, 0.375, 0.2999], ["P", 0.625, 0.625, 0.2999], ["P", 0.875, 0.875, 0.2999], ["Ga", 0.0, 0.0, 0.2571], ["Ga", 0.25, 0.25, 0.2571], ["Ga", 0.0, 0.5, 0.2571], ["Ga", 0.25, 0.75, 0.2571], ["Ga", 0.5, 0.0, 0.2571], ["Ga", 0.75, 0.25, 0.2571], ["Ga", 0.5, 0.5, 0.2571], ["Ga", 0.75, 0.75, 0.2571], ["P", 0.125, 0.375, 0.2142], ["P", 0.375, 0.125, 0.2142], ["P", 0.125, 0.875, 0.2142], ["P", 0.375, 0.625, 0.2142], ["P", 0.625, 0.375, 0.2142], ["P", 0.875, 0.125, 0.2142], ["P", 0.625, 0.875, 0.2142], ["P", 0.875, 0.625, 0.2142], ["Ga", 0.0, 0.25, 0.1714], ["Ga", 0.25, 0.0, 0.1714], ["Ga", 0.0, 0.75, 0.1714], ["Ga", 0.25, 0.5, 0.1714], ["Ga", 0.5, 0.25, 0.1714], ["Ga", 0.75, 0.0, 0.1714], ["Ga", 0.5, 0.75, 0.1714], ["Ga", 0.75, 0.5, 0.1714], ["P", 0.125, 0.125, 0.1285], ["P", 0.375, 0.375, 0.1285], ["P", 0.125, 0.625, 0.1285], ["P", 0.375, 0.875, 0.1285], ["P", 0.625, 0.125, 0.1285], ["P", 0.875, 0.375, 0.1285], ["P", 0.625, 0.625, 0.1285], ["P", 0.875, 0.875, 0.1285], ["Ga", 0.9995, 0.0012, 0.084], ["Ga", 0.2479, 0.2489, 0.0846], ["Ga", 1.0, 0.4998, 0.0862], ["Ga", 0.2498, 0.7499, 0.086], ["Ga", 0.5024, 0.9972, 0.0854], ["Ga", 0.7499, 0.2448, 0.0849], ["Ga", 0.4934, 0.5052, 0.0873], ["Ga", 0.7481, 0.7502, 0.0856], ["P", 0.1211, 0.378, 0.0399], ["P", 0.3639, 0.1088, 0.0426], ["P", 0.1235, 0.8698, 0.0428], ["P", 0.3654, 0.6213, 0.0411], ["P", 0.6109, 0.3721, 0.0482], ["P", 0.8742, 0.1197, 0.0373], ["P", 0.6302, 0.8757, 0.0393], ["P", 0.8728, 0.623, 0.0435], ["Ga", 0.98, 0.2712, 0.9971], ["Ga", 0.2508, 0.9727, 0.9953], ["Ga", 0.9963, 0.7458, 0.0003], ["Ga", 0.2182, 0.5221, 0.9951], ["Ga", 0.481, 0.2475, 0.0057], ["Ga", 0.7781, 0.969, 0.9924], ["Ga", 0.4823, 0.762, 0.0036], ["Ga", 0.7553, 0.4809, 0.0083], ["O", 0.8535, 0.5002, 0.5199], ["O", 0.6475, 0.1538, 0.5606], ["Al", 0.2194, 0.5617, 0.4842], ["O", 0.1189, 0.7572, 0.8062], ["O", 0.2516, 0.4868, 0.9406], ["Al", 0.2958, 0.0803, 0.845], ["Al", 0.8768, 0.3881, 0.5632], ["Al", 0.8485, 0.5591, 0.7685], ["O", 0.9719, 0.4036, 0.8804], ["O", 0.0918, 0.2898, 0.82], ["Al", 0.6723, 0.2034, 0.8693], ["Al", 0.8939, 0.6802, 0.6992], ["Al", 0.9489, 0.4143, 0.4881], ["Al", 0.0035, 0.8273, 0.7741], ["Al", 0.8751, 0.8224, 0.6167], ["O", 0.9625, 0.2944, 0.5253], ["O", 0.7925, 0.5471, 0.714], ["Al", 0.4423, 0.8422, 0.833], ["O", 0.5764, 0.7668, 0.8145], ["O", 0.3925, 0.475, 0.6034], ["Al", 0.8871, 0.0607, 0.8295], ["O", 0.363, 0.1655, 0.7198], ["Al", 0.9903, 0.2852, 0.7763], ["O", 0.5687, 0.3372, 0.8933], ["Al", 0.3868, 0.5189, 0.7248], ["O", 0.5552, 0.1037, 0.8914], ["Al", 0.7282, 0.5657, 0.6015], ["Al", 0.22, 0.6352, 0.7911], ["O", 0.4994, 0.257, 0.6099], ["O", 0.0864, 0.616, 0.8713], ["Al", 0.4922, 0.6398, 0.7952], ["O", 0.2973, 0.1753, 0.7999], ["O", 0.5303, 0.4166, 0.7093], ["O", 0.872, 0.0525, 0.5108], ["Al", 0.6369, 0.8139, 0.5593], ["O", 0.6584, 0.0786, 0.6541], ["Al", 0.4467, 0.9472, 0.5037], ["Al", 0.08, 0.9315, 0.5776], ["Al", 0.6994, 0.7002, 0.8436], ["O", 0.7345, 0.0613, 0.849], ["O", 0.7459, 0.8251, 0.8741], ["Al", 0.2208, 0.2032, 0.9363], ["O", 0.5625, 0.0367, 0.4788], ["Al", 0.0132, 0.5634, 0.6261], ["O", 0.9991, 0.9365, 0.6264], ["O", 0.3613, 0.0312, 0.5388], ["Al", 0.4181, 0.7951, 0.7133], ["Al", 0.6461, 0.9616, 0.8876], ["Al", 0.689, 0.4291, 0.6905], ["O", 0.2702, 0.7952, 0.6849], ["Al", 0.4019, 0.077, 0.7675], ["O", 0.4993, 0.3662, 0.5261], ["Al", 0.7018, 0.0865, 0.5107], ["O", 0.9145, 0.8742, 0.9747], ["Al", 0.6037, 0.4427, 0.8492], ["O", 0.413, 0.9919, 0.8181], ["O", 0.2116, 0.7137, 0.4745], ["O", 0.2637, 0.2439, 0.4916], ["O", 0.2225, 0.867, 0.5827], ["O", 0.7084, 0.9187, 0.5268], ["O", 0.5133, 0.6979, 0.9493], ["O", 0.1533, 0.0572, 0.685], ["Al", 0.38, 0.8673, 0.5842], ["O", 0.6193, 0.5711, 0.4685], ["O", 0.0327, 0.6139, 0.6798], ["O", 0.4849, 0.833, 0.5406], ["O", 0.4919, 0.9663, 0.6123], ["O", 0.8891, 0.0974, 0.6916], ["O", 0.5484, 0.1743, 0.7667], ["O", 0.6373, 0.5831, 0.8786], ["Al", 0.4679, 0.22, 0.9171], ["Al", 0.3984, 0.7935, 0.9239], ["O", 0.9744, 0.4307, 0.6016], ["Al", 0.9522, 0.2606, 0.8991], ["Al", 0.701, 0.3278, 0.9444], ["O", 0.3587, 0.5765, 0.6744], ["O", 0.8024, 0.73, 0.4881], ["Al", 0.4693, 0.5857, 0.6349], ["O", 0.0047, 0.8513, 0.8978], ["Al", 0.2027, 0.6428, 0.6801], ["O", 0.7879, 0.6914, 0.9435], ["O", 0.0738, 0.1278, 0.4586], ["O", 0.2323, 0.6046, 0.737], ["O", 0.0769, 0.4938, 0.4689], ["O", 0.9069, 0.8939, 0.4527], ["O", 0.1202, 0.2716, 0.7409], ["Al", 0.7681, 0.1912, 0.6799], ["O", 0.3588, 0.2521, 0.961], ["O", 0.4041, 0.7046, 0.6019], ["O", 0.175, 0.043, 0.9465], ["O", 0.8699, 0.6484, 0.6157], ["O", 0.1927, 0.9597, 0.8619], ["O", 0.7348, 0.9589, 0.9361], ["O", 0.3472, 0.3844, 0.7539], ["Al", 0.3437, 0.3754, 0.5193], ["O", 0.1679, 0.6103, 0.6201], ["O", 0.1061, 0.0757, 0.5468], ["O", 0.0629, 0.8905, 0.727], ["O", 0.8693, 0.8239, 0.6754], ["Al", 0.214, 0.9281, 0.7101], ["O", 0.0615, 0.2512, 0.9439], ["O", 0.3448, 0.465, 0.4666], ["O", 0.6803, 0.3095, 0.8259], ["O", 0.1025, 0.6435, 0.9711], ["O", 0.7197, 0.4129, 0.5763], ["Al", 0.2542, 0.1456, 0.5384], ["O", 0.2546, 0.52, 0.5363], ["Al", 0.0004, 0.1416, 0.5106], ["O", 0.7893, 0.2478, 0.9068], ["O", 0.3129, 0.1805, 0.8897], ["O", 0.7247, 0.2244, 0.4821], ["Al", 0.0804, 0.9953, 0.9004], ["O", 0.9386, 0.9307, 0.8072], ["O", 0.3719, 0.87, 0.9732], ["Al", 0.3487, 0.3221, 0.6148], ["Al", 0.1245, 0.7799, 0.863], ["Al", 0.8618, 0.8821, 0.5104], ["Al", 0.1665, 0.6068, 0.919], ["O", 0.3538, 0.9313, 0.741], ["Al", 0.053, 0.4529, 0.8373], ["Al", 0.706, 0.2291, 0.7779], ["O", 0.388, 0.8975, 0.4538], ["Al", 0.8449, 0.8276, 0.9219], ["Al", 0.6514, 0.6207, 0.932], ["O", 0.9484, 0.4438, 0.7865], ["O", 0.8668, 0.1823, 0.7909], ["Al", 0.2121, 0.2053, 0.6981], ["Al", 0.5925, 0.3128, 0.5645], ["O", 0.7525, 0.5933, 0.8089], ["O", 0.2849, 0.2801, 0.5661], ["O", 0.589, 0.2216, 0.9628], ["O", 0.7094, 0.8487, 0.6094], ["O", 0.5029, 0.4938, 0.8123], ["O", 0.8366, 0.351, 0.9808], ["Al", 0.2244, 0.3248, 0.7864], ["O", 0.6253, 0.5571, 0.6436], ["O", 0.1962, 0.4857, 0.8106], ["O", 0.4657, 0.6583, 0.7419], ["O", 0.8887, 0.3816, 0.4389], ["O", 0.3529, 0.7127, 0.8153], ["Al", 0.2888, 0.591, 0.5847], ["O", 0.7335, 0.2874, 0.7281], ["O", 0.6753, 0.6542, 0.5573], ["O", 0.4899, 0.867, 0.886], ["O", 0.2588, 0.299, 0.6578], ["Al", 0.5676, 0.1127, 0.6082], ["Al", 0.7264, 0.5983, 0.5068], ["Al", 0.6152, 0.9181, 0.6495], ["O", 0.9468, 0.847, 0.5577], ["Al", 0.4648, 0.2863, 0.7343], ["O", 0.9208, 0.7007, 0.7542], ["O", 0.9801, 0.1077, 0.8773], ["O", 0.748, 0.3279, 0.6527], ["Al", 0.984, 0.9752, 0.6818], ["O", 0.6586, 0.4808, 0.9593], ["O", 0.2557, 0.7435, 0.9036], ["O", 0.5472, 0.8305, 0.6861]]}, "definitions": "The barrier for holes is the channel's valence edge less the insulator's, and that for electrons is the insulator's conduction edge less the channel's. By our own rule, the glass's valence edge passes over one filled level for every 20 anions, which in oxides usually puts it 0.2 to 0.7 eV under the highest, and with nitrogen can put it further. Its conduction edge passes over up to as many empty levels that are spread over fewer than ten atoms.", "run_times": ["r²SCAN and HSE06 on the channel's crystal in our DFT code (8 atoms): 15 s on 16 vCPUs (AMD EPYC).", "melt, quench and vibrations of the glass with PET-MAD, 6 runs (125 atoms): 1,840 to 2,189 s each on 4 vCPUs (Intel Xeon).", "r²SCAN relaxation of the glass in our DFT code, 6 runs (125 atoms): 111 to 282 s each on 16 vCPUs (AMD EPYC, Intel Xeon).", "levels of the glass in our DFT code, once with HSE06 and twice with dielectric-dependent PBE0, 6 runs (125 atoms): 141 to 354 s each on 16 vCPUs (AMD EPYC, Intel Xeon).", "melt and quench of the insulator on the channel with PET-MAD, 10 runs (245 atoms): 577 to 1,323 s each on 16 vCPUs (AMD EPYC, Intel Xeon).", "r²SCAN relaxation of the stack in our DFT code, 10 runs (245 atoms): 90 to 177 s each on 16 vCPUs (AMD EPYC)."]}